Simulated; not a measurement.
{"formula": "CuGeO3", "space_group": "Pmma", "property": "the electronic and static permittivities, Born charges and optical vibrations at Γ", "method": {"name": "the dielectric response, starting from the crystal as relaxed in PBE0", "program": "our DFT code", "run_in": "PBE0", "as_run": ["Our DFT code calculated the response to a field and the vibrations at Γ by perturbation theory in PBE0, for the relaxed crystal, in its magnetic order. The force constants come from a coarser k-mesh than usual, on which soft polar vibrations come out too soft."], "by_quantity": ["birefringence: PBE0, of the electrons alone, at long wavelengths; in size", "refractive index: PBE0, of the electrons alone, at long wavelengths"], "in_general": "Perturbation theory gives the electronic permittivity and, except in most magnets, the Born charges. Where it can't take the ground state's functional, another stands in. Harmonic vibrations give the ions' part. Against measurements, r²SCAN's electronic permittivity was typically 5% off (HSE06's 2%), at worst 31% high or 66% low, and the top frequency 3%. Across 120 crystals, r²SCAN's static permittivity was typically 4% off below 20, and 21% above. Our DFT code gives the electrons' response and force constants. A repeat uses VASP. Our own scripts take slopes where runs give only forces or Berry phases, impose symmetry and sum rules, find the modes, and apply Gonze and Lee's formulas."}, "notes": ["Our DFT code calculated the response to a field and the vibrations at Γ by perturbation theory in PBE0, for the relaxed crystal, in its magnetic order. The force constants come from a coarser k-mesh than usual, on which soft polar vibrations come out too soft."], "caution": "Some of these results are doubtful; see the notes after them.", "values": {"electronic_permittivity": 3.18, "static_permittivity": null, "refractive_index": 1.783, "birefringence": 0.197, "lowest_optical_vibration_at_Γ_in_cm⁻¹": 17, "highest_vibration_at_Γ_without_the_longitudinal_shift_in_cm⁻¹": 897, "highest_vibration_at_Γ_with_the_longitudinal_shift_in_cm⁻¹": 897}, "structure": {"cell": {"a": 9, "b": 2.946, "c": 4.93}, "sites": [["Cu", "2a", 0, 0, 0], ["Ge", "2f", 0.25, 0.5, 0.3916], ["O", "2e", 0.25, 0, 0.5911], ["O", "4j", 0.0905, 0.5, 0.1923]], "relaxed_in": "PBE0", "starting_structure": "a measured one from the Crystallography Open Database"}, "notes_on_the_results": {"notes": ["Electronic permittivity ε∞, with the ions held: 3.09 along a, 3.57 along b and 2.87 along c, with a mean of 3.18. Well below the gap and above the vibrations, the mean gives a refractive index of 1.783, and the birefringence is 0.197. Light that passes straight through the layers has indices of 1.759 and 1.890, which differ by 0.131.", "Born charges in e, as means over directions: Cu +1.90 (principal values +1.18, +2.05 and +2.48), Ge +3.27 (principal values +2.64, +3.54 and +3.64), O1 −1.78 (principal values −2.55, −1.50 and −1.30), O2 −1.70 (principal values −2.34, −1.79 and −0.97).", "The static permittivity is too unsure to count as a result. A polar vibration, at 17 cm⁻¹, is too near zero to tell whether the crystal would distort, since for such a vibration a real frequency under 60 cm⁻¹ can't be told from an imaginary one. As calculated, the static permittivity would be 8.69 along a, 6.18 along b and 4.75 along c, with a mean of 6.54. The polar vibrations' mean frequency, weighted by what each adds and taken over inverse squares, is only roughly 33 cm⁻¹.", "Optical vibrations at Γ, without the longitudinal shift, run from 17 to 897 cm⁻¹, and number 27. The lowest one's kinetic energy is 60% Cu and 34% O, and the highest one's 86% O and 14% Ge. With the field that a long polar wave brings, the polar vibrations reach 884 cm⁻¹ at most, so the highest frequency is still the 897 of one that isn't polar."], "on_the_method": {"caveats": ["The static permittivity is too unsure to count as a result. A polar vibration, at 17 cm⁻¹, is too near zero to tell whether the crystal would distort, since for such a vibration a real frequency under 60 cm⁻¹ can't be told from an imaginary one."]}}, "run_times": {"this_calculation": ["Our DFT code, PBE0 DFPT Γ-point phonons with their ground state (20 atoms, 18 k-points, spin-polarised): 22 min on 32 vCPUs (AMD EPYC).", "Our DFT code, PBE0 single point (20 atoms, 18 k-points, spin-polarised): 2.0 min on 16 vCPUs (Intel Xeon).", "Our DFT code, PBE0 DFPT permittivity and Born charges with their ground state, 2 runs (20 atoms, spin-polarised): 8.1 min (18 k-points) and 40 min (90 k-points) on 32 vCPUs.", "Together these used 38 vCPU-hours."]}}